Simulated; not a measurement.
{"formula": "V4AuGaN2", "space_group": "P-6m2", "property": "plasma frequency and Fermi velocity", "method": {"name": "r²SCAN", "program": "The DFT code and BoltzTraP2 26.3.1", "known_error": "In our tests on 28 metals, its plasma frequencies missed the measured ones by 13% in the median and were mostly too high, most of all in the magnets Fe and FeSn, at 1.7 and 2.6 times the measured."}, "notes": ["BoltzTraP2 interpolated the bands from 156 irreducible k-points. The sums over the Fermi surface are at 300 K, without spin–orbit coupling. The plasma frequency is Drude's, unscreened. All electrons are taken to have one mean free path λ, which isn't calculated. Correlations that make electrons heavier are left out.", "These are the figures of the magnetic order that is given, and can change much with that order.", "The remaining notes are on the crystal's structure and ground state.", "r²SCAN can give a metal moments that are too large, or that the real one lacks, and can choose the wrong order."], "values": {"plasma_frequency_eV": 3.28, "rms_fermi_velocity_1e5_m_per_s": 3.13, "resistivity_times_mean_free_path_1e-16_ohm_m2": 14.7, "lowest_plasma_frequency_eV": 1.98, "highest_plasma_frequency_eV": 3.76, "resistivity_times_mean_free_path_along_best_axis_1e-16_ohm_m2": 11.3, "resistivity_times_mean_free_path_along_worst_axis_1e-16_ohm_m2": 37.3, "spin_polarisation_of_current_percent": 0}, "structure": {"cell": {"a": 2.946, "c": 12.829}, "sites": [["V", "2g", 0, 0, 0.3363], ["V", "2h", "1/3", "2/3", 0.1741], ["Au", "1a", 0, 0, 0], ["Ga", "1d", "1/3", "2/3", 0.5], ["N", "2i", "2/3", "1/3", 0.2539]], "relaxed_in": "r²SCAN", "starting_structure": "a calculated one from the Open Quantum Materials Database"}, "ground_state": {"method": "r²SCAN", "program": "dft", "energy_above_hull_meV_per_atom": 74, "magnetic_order": "ferrimagnetic", "kind_of_order_is_decided_in_this_method": false}, "notes_on_the_results": {"notes": ["The plasma frequency is 3.76 eV in the ab plane and 1.98 along c, with a root mean square of 3.28.", "The resistivity times λ is 11.3 × 10⁻¹⁶ Ω m² in the ab plane and 37.3 along c, with a harmonic mean of 14.7.", "The mean plasma frequency is 2.32 eV for the majority spin and 2.31 eV for the minority spin, which add in squares. In these sums the two spins have 0.25 and 0.25 states per eV and atom, with root-mean-square velocities of 3.13 and 3.14 × 10⁵ m/s. With one relaxation time, the current's spin polarisation is 0%."]}, "run_times": {"this_property": ["r²SCAN single point with band energies, 3 runs (8 atoms, 1,156 k-points, spin-polarised): from 10 s (bands at 90 k-points) to 31 s (bands at 156 k-points) on 16 vCPUs, summing to 59 s.", "BoltzTraP2, band interpolation and Boltzmann transport, 2 runs (8 atoms): 7 s (14 bands, 90 irreducible k-points) and 7 s (15 bands, 156 irreducible k-points) on 4 vCPUs (AMD EPYC).", "Together these used 17 vCPU-minutes."]}}